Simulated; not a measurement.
{"step": "Mo(NH)(PF3)* → Mo(PF3)* + NH*", "face": "β-Mo₂N(001)", "about": "Part of a network of reactions for the thermal atomic layer deposition of Mo2N on itself. The slab was cut from the crystal at rev-vdW-DF2's lattice (a = 4.244, c = 7.987 Å), and is 10.3 Å thick, with its lowest 67% of atoms held and Mo and N outermost. In rev-vdW-DF2 it had the lowest surface energy of 12 endings with the film's own formula, of 8 low-index faces that aren't polar, each in its smallest cell. In rev-vdW-DF2's tests of this slab with Cl, CO and an adatom, a finer k-mesh than the energies' moved an energy of adsorption by up to 0.03 eV (1.3%), a wider cell (where the site was the same) by 0.01 eV (0.4%), and more held layers by 0.01 eV (0.6%), where the percentages are of those energies' mean size. In rev-vdW-DF2 3.5% of the bulk crystal's phonon modes are imaginary, down to 125i cm⁻¹, so it may distort, though this slab didn't. By that functional's static energies this ending would take up more N wherever the film is stable, so a lone fragment here binds to a face that would probably be partly covered. Vibrations are taken on a rigid slab, so by the reduced mass the stretch of a bond to one of its N, other than H's, can be a quarter or more too low. The film is taken to be this form of the crystal, though it may grow in another, or be amorphous.", "method": "Plane-wave PAW DFT in our DFT code. rev-vdW-DF2 made the structures and vibrations, from starts that learned potentials proposed, and r²SCAN+rVV10, optB88-vdW and RPBE are single points on those structures. optB88-vdW is close kin to rev-vdW-DF2, so their agreement shows little, and RPBE has no dispersion, so it binds large fragments too weakly. A star marks what is adsorbed. Each fragment is alone in its cell on a clean face, where a film that grows is crowded and rough. Energies are electronic, with no zero-point energy unless they say so. The slab is Mo72N36, with its lowest 72 atoms held, in a cell of 1.08 nm² by 27.5 Å, with a dipole correction. Its k-mesh is 2×2 shifted for structures and 3×3 shifted for energies, which are extrapolated from a Gaussian smearing of 0.2 eV. Each energy had a search for lower electronic states. rev-vdW-DF2's also tested for a magnet, and the other methods have spin only where it found one. Wavenumbers are with the slab held still, so by the reduced mass the stretch of a bond to one of its atoms is too low, by up to about half where that atom is much the lighter. Reactants and products are each at their lowest found, and apart, from runs that aren't among those timed here. Atoms count as bonded within 1.22 times the sum of their covalent radii plus 0.1 Å, and hollows of different stacking aren't told apart.", "search": "The learned potential PET-MAD began 18 scans and 40 guesses with the bonds half made, and refined the lowest, which it also tried at 24 other places. Another learned potential climbed from 32 copies of the lowest tops. DFT tried 4 of the lowest paths, and a lower one may exist. Moves between sites and conformers are taken to be faster than the step. One calculator jumped between all these structures, which is the likely cause of any warning on its trajectory's energy.", "known_errors": ["Against 15 barriers of small molecules on Ru, Rh, Ir and NiAl, derived from measurements (three are those of functionals that match molecular beams, one of them RPBE), the mean absolute error was 0.41 eV (46% of the mean size) in rev-vdW-DF2, 0.50 (55%) in r²SCAN+rVV10, 0.35 (39%) in optB88-vdW and 0.16 (18%) in RPBE. On average rev-vdW-DF2 put the 7 from the gas 0.56 eV (77%) too low, the 5 splittings on the surface 0.29 eV (31%) too low and the 3 recombinations 0.28 eV (22%) too high. In rev-vdW-DF2, 29 differences between them of over 0.2 eV (0.87 on average) were 58% off, and 86% had the right sign. So rev-vdW-DF2 missed our pass mark (0.2 eV and 25%, with differences under 50% off and 85% right in sign). RPBE met it. Trends between faces are barely tested. No measured case had a halogen, a precursor or a large ligand, or was on Mo or a silicide.", "In all 26 whole reactions that were checked against tabulated enthalpies (of metal halides, carbonyls and RuO₄), all four methods put the way from the gaseous precursor to the film too far uphill, by a mean 1.6 to 1.9 eV a molecule (47% to 57% of the mean size). Their spread doesn't show this error, and how it's shared among the steps is unknown.", "A random 162 steps were searched again on PET-MAD alone, about three times as hard and from another seed. In rev-vdW-DF2 its top was over 0.1 eV lower (about 14% of a typical barrier) in 24, and that much higher in 11. Only 10 of the lower ones were converged saddles that lead to the products, and those were at most 0.5 eV lower.", "As a test of the program alone, VASP made r²SCAN+rVV10 single points on the same structures for 1099 steps of smaller fragments without spin. Its barriers differed from our DFT code's by a mean 0.004 eV (0.6% of their mean size), and by at most 0.03."], "outcome": "On the lowest proposed path DFT couldn't converge this step's saddle, so the barrier is only an estimate, which may be too high or too low. The top is no stationary point: DFT relaxed it with its reacting coordinates held where PET-MAD's path was highest, and with springs on any other bond within the adsorbate that was about to part. ", "reaction_energy_eV": {"rev-vdW-DF2": 0.31, "r²SCAN+rVV10": 0.6, "optB88-vdW": 0.34, "RPBE": 0.24, "range": "0.36 eV, 97% of their mean size (0.29 eV without RPBE)", "signs": "agree"}, "in_rev-vdW-DF2": {"apart": {"Mo(NH)(PF3)*": "Mo to 4 Mo and 1 N; F to 1 Mo (×2); P to 2 Mo; N to 2 Mo", "Mo(PF3)*": "Mo to 5 Mo; P to 2 Mo; F to 1 Mo", "NH*": "N to 4 Mo"}, "at_the_top": {"bonds_to_the_slab_Å": {"Mo1–N(s)": [2.02], "Mo1–Mo(s)": [2.43, 2.51, 3.17, 3.24], "F2–Mo(s)": [2.39], "P3–Mo(s)": [2.48, 2.7, 2.7, 2.74], "F4–Mo(s)": [2.08], "N6–Mo(s)": [2.08, 2.09]}, "own_bonds_Å": {"Mo1–P3": 2.36, "F2–P3": 1.73, "P3–F4": 2.12, "Mo1–F5": 2.55, "P3–F5": 1.74, "Mo1–N6": 2.62, "N6–H7": 1.03}, "bader_charge_e": -1.49, "bader_charges_e": {"Mo1": 0.66, "F2": -0.76, "P3": 0.9, "F4": -0.68, "F5": -0.75, "N6": -1.25, "H7": 0.39}, "work_function_eV": {"clean": 4.15, "with_it": 4.63}, "d_band_centre_of_the_bonded_atoms_when_clean_eV": -0.3, "largest_move_of_a_slab_atom_Å": 0.42, "wavenumbers_cm-1": "137i 45 78 99 132 140 183 194 208 237 263 325 337 346 455 501 545 558 742 788 3338", "structure_Å": "Mo1 0.00 0.00 1.46; F2 1.16 3.47 2.07; P3 -0.01 2.36 1.43; F4 -1.44 3.84 1.90; F5 -0.38 1.93 3.07; N6 0.11 -2.61 1.23; H7 0.24 -3.36 1.92; Mo(s) 1.48 -2.27 -0.31; Mo(s) -1.44 0.87 -0.30; N(s) 0.08 -0.76 -0.41; Mo(s) -1.38 -2.34 -0.19; Mo(s) 1.63 0.95 -0.20; Mo(s) 1.59 3.80 -0.27; Mo(s) -1.27 3.77 -0.18"}}, "notes": ["Another path has a saddle in rev-vdW-DF2, at +0.84 eV from this top.", "In rev-vdW-DF2, r²SCAN+rVV10, optB88-vdW the top lies below the reactants or the products, so the barrier is only the rise to the higher of those."], "run_times": ["a search for a fragment's poses with the learned potential PET-MAD (115 atoms): 1,851 s on 16 vCPUs (AMD EPYC).", "a search for a step's saddles with the learned potential PET-MAD (115 atoms): 2,251 s on 16 vCPUs (Intel Xeon).", "rev-vdW-DF2 search for a saddle and its ends in our DFT code, with the learned potential PET-MAD choosing the steps, 2 runs (115 atoms): 1,113 to 9,681 s each on 16 vCPUs (AMD EPYC, Intel Xeon).", "rev-vdW-DF2 relaxation of a slab in our DFT code (108 atoms): 56 s on 16 vCPUs (AMD EPYC).", "rev-vdW-DF2 single point on a slab in our DFT code, with a search for lower electronic states, 3 runs (108 to 115 atoms): 31 to 1,687 s each on 16 vCPUs (AMD EPYC, Intel Xeon).", "r²SCAN+rVV10 single point on a slab in our DFT code, with a search for lower electronic states, 2 runs (108 to 115 atoms): 227 to 824 s each on 16 vCPUs (AMD EPYC, Intel Xeon).", "optB88-vdW single point on a slab in our DFT code, with a search for lower electronic states, 2 runs (108 to 115 atoms): 95 to 97 s each on 16 vCPUs (AMD EPYC, Intel Xeon).", "RPBE single point on a slab in our DFT code, with a search for lower electronic states, 2 runs (108 to 115 atoms): 88 to 122 s each on 16 vCPUs (Intel Xeon).", "searches for saddles and their ends with a learned potential, and not DFT (115 atoms): 22 s on one shared H100.", "rev-vdW-DF2 force constants of an adsorbate by finite differences in our DFT code, 2 runs (115 atoms): 527 to 531 s each on 16 vCPUs (AMD EPYC)."]}